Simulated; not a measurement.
{"material": "amorphous SiO₂/largely crystalline HfO₂ with an oxide layer of Lu, at 3.6×10¹⁴ cations/cm²", "family": "thinner and thicker dipole layers between amorphous silica and largely crystalline hafnia", "design": {"dopant": "Lu", "codopant": null, "share": 50, "cations": 4}, "added_cations_1e14_per_cm2": {"Lu": 3.63}, "method": "Learned potentials made this structure. NEP89 quenched the two films, and PET-MAD relaxed them, and then, with every mass set to 25 u, melted the middle of the stack at 5000 K, held it at 3200 K for 4.5 ps, cooled it to 1400 K in 9 ps and then to 100 K, and relaxed it. r²SCAN at 500 eV (PAW, Γ point, dipole correction) then relaxed it for up to 12 steps, towards 0.12 eV/Å. Atoms tagged 0 stayed where the potentials put them, and those tagged 2 moved as one body. The undoped stacks' and crystalline oxides' values were calculated beforehand in the DFT code, with the same PAW files. A threshold shift is the vacuum step of a blank, which is the same stack with a layer of HfO₂, less this stack's. The blank's layer has as many cations as this one. What HSE06 adds to the blank is taken from a blank with eight. No cell was tested for whether bonds still join the silica to the hafnia.", "check_against_measurements": "At this dose the method failed its check. With La, Al and Y, mean shifts from the blank were 0.165 V off, where predicting no shift gives 0.166, though the three came out in the measured order. From the stack with no layer, which wasn't the check's zero, they were 0.05 V off. The measured values were interpolated or scaled from other doses, and the other elements and quantities are unchecked at this one. No measured shift was compared for Lu.", "limits": "There is no silicon channel, gate metal or fixed charge, and the layer was put at the interface by hand. The potentials have no explicit long-range electrostatics. PET-MAD's energies favour large dipoles more than r²SCAN's do, so it probably exaggerates differences between layers. The slab's free faces can set its gap. The melt's height is fixed by an assumed volume for each oxide, which the added thickness mostly repeats.", "note": "This is one small glass. Its step scatters from glass to glass by 0.6 to 1.2 V, depending on the layer, so only the mean of many is a prediction. A state's shares are as the DFT code divides it among the atoms, and another division would give other shares.", "zero_of_the_shifts": "The blank only adds HfO₂ to HfO₂, which should shift nothing, yet its vacuum step lies 0.21 ± 0.05 V from that of the stack with no layer, for an unknown cause. So the zero of these shifts is unsure by about that much, and those from the blank were mostly more negative than the measured ones. This layer's mean shift is negative from the blank and positive from the stack with no layer, so the calculation doesn't show which way it moves a threshold.", "threshold_shift_of_all_cells_V": {"mean": -0.047, "standard_error": 0.087, "cells": 128, "mean_from_the_stack_with_no_layer": 0.166}, "r2SCAN": {"vacuum_step_hafnia_less_silica_eV": -2.08, "slab_gap_eV": 4.199, "highest_filled_state_shares": {"Si": 0.03, "O": 0.91, "Hf": 0.0, "Lu": 0.05}, "lowest_empty_state_shares": {"Si": 0.0, "O": 0.4, "Hf": 0.6, "Lu": 0.0}, "threshold_shift_V": 1.069, "largest_force_left_eV_per_angstrom": 0.088, "dopants": {"Lu": {"effective_coordination_number": 4.6, "oxygen_bond_angstrom": 2.185, "share_of_its_oxygens_on_Si": 0.5, "share_of_its_oxygens_on_Hf": 0.7}}, "Si_O_Si_bridges": 41, "oxygens_on_one_Si": 14, "O_O_bonds": 0}, "structure_from_the_learned_potentials": {"cell_angstrom": [10.5, 10.5, 28.0], "elements": "Si O Si Si Si O O O O Si O O Si O O O O O Si O O Si O O Si Si O Si O Si O O O O Si O O Si O Si O O O Si Si O Si Si Si O Si O O O Si O O O O O O O O Si O O O O O Si O O Hf O Hf O O O O O O Hf O O O Hf Hf O Hf O O Hf Hf Hf O O Hf O Hf O O Hf Hf Hf O Hf O O O Hf O O Hf Hf Hf O O O O O O Hf O O Hf O O O O O O O O O O Hf O O Hf Hf O O O O Lu Lu Lu O Lu O O O O O", "tags": "0000100111000100000111001101100111011011100001101100001110011011110010002212121222122121222221112111211221222211221221211221112222211111121111111111111111", "positions_angstrom": [[8.664, 9.329, 6.362], [10.185, 8.838, 6.301], [7.684, 6.596, 6.215], [7.259, 2.282, 8.641], [9.4, 7.404, 11.087], [2.057, 10.131, 6.283], [5.978, 1.662, 7.847], [2.949, 3.293, 12.85], [1.999, 4.854, 14.89], [2.808, 2.402, 9.189], [9.453, 3.037, 5.368], [3.985, 9.291, 7.758], [4.941, 5.082, 6.388], [7.465, 2.646, 12.354], [10.035, 4.465, 7.617], [1.264, 8.725, 8.347], [8.048, 9.364, 7.882], [1.68, 3.224, 8.414], [7.469, 8.053, 8.682], [1.978, 0.918, 12.957], [3.199, 7.738, 9.693], [1.549, 0.707, 14.56], [6.226, 5.941, 5.872], [8.746, 0.332, 5.752], [5.309, 4.416, 9.36], [2.642, 4.81, 13.406], [8.416, 2.32, 7.526], [7.71, 1.276, 11.514], [4.16, 3.245, 9.456], [5.539, 1.998, 6.301], [4.389, 0.881, 6.031], [1.546, 5.502, 12.371], [0.351, 7.472, 10.37], [7.752, 1.42, 9.91], [3.386, 0.126, 7.072], [10.248, 3.67, 12.577], [0.485, 4.73, 10.092], [2.026, 5.938, 6.236], [6.683, 0.088, 11.876], [5.099, 10.306, 11.682], [6.786, 3.738, 9.124], [6.88, 1.986, 5.379], [7.811, 8.13, 5.614], [4.512, 8.522, 9.06], [0.859, 4.606, 8.531], [2.164, 2.051, 10.635], [2.897, 1.912, 12.057], [1.22, 8.806, 6.725], [0.191, 4.922, 11.674], [5.442, 5.237, 10.713], [9.922, 4.499, 5.988], [8.8, 5.603, 5.593], [1.813, 5.718, 7.837], [5.887, 7.891, 8.541], [5.207, 8.432, 14.067], [9.307, 8.266, 12.514], [4.616, 9.454, 12.951], [4.932, 5.23, 7.992], [3.539, 5.602, 5.77], [1.601, 9.556, 10.938], [4.347, 1.245, 11.789], [0.9, 5.006, 5.472], [4.918, 9.575, 10.254], [1.664, 8.377, 9.859], [8.152, 7.903, 10.162], [6.074, 7.318, 13.138], [4.967, 3.49, 6.077], [1.839, 7.519, 5.983], [6.621, 8.907, 14.848], [8.409, 1.913, 5.955], [7.998, 6.759, 7.83], [3.024, 1.074, 8.316], [6.25, 5.233, 21.106], [7.362, 3.483, 20.816], [4.83, 10.434, 18.519], [10.083, 10.481, 20.618], [9.166, 0.827, 12.179], [7.692, 1.734, 22.63], [7.543, 5.618, 14.539], [4.883, 1.731, 22.581], [10.082, 3.476, 20.614], [3.586, 10.48, 22.205], [3.7, 8.877, 18.017], [2.114, 10.48, 20.813], [7.363, 10.486, 20.816], [7.978, 7.512, 14.099], [0.998, 1.73, 21.095], [5.721, 5.182, 18.888], [1.0, 8.731, 21.097], [2.441, 8.732, 22.627], [2.441, 1.733, 22.621], [8.838, 3.481, 22.203], [1.0, 5.229, 21.096], [9.925, 3.727, 18.516], [3.031, 3.713, 17.642], [4.044, 8.153, 15.102], [6.251, 8.735, 21.104], [4.087, 5.468, 13.466], [1.898, 5.192, 16.808], [0.824, 8.693, 19.035], [4.834, 10.484, 20.622], [4.892, 7.096, 18.392], [1.914, 1.899, 17.353], [8.837, 10.483, 22.204], [7.694, 5.232, 22.632], [7.214, 1.771, 16.857], [10.135, 1.732, 22.574], [4.884, 5.232, 22.58], [2.112, 6.981, 20.814], [6.247, 1.734, 21.105], [8.575, 0.266, 17.232], [5.83, 3.377, 16.775], [3.586, 6.98, 22.206], [3.584, 3.481, 22.205], [10.153, 10.284, 18.451], [10.081, 6.98, 20.614], [4.884, 8.73, 22.577], [6.05, 1.727, 18.951], [2.441, 5.23, 22.626], [1.148, 10.468, 17.142], [0.025, 1.264, 14.482], [8.84, 6.981, 22.205], [7.694, 8.737, 22.631], [0.457, 1.767, 18.927], [4.797, 3.346, 18.477], [3.446, 6.358, 17.293], [4.833, 6.981, 20.621], [10.136, 5.229, 22.571], [4.833, 3.481, 20.622], [2.113, 3.482, 20.809], [10.136, 8.726, 22.573], [5.996, 0.049, 16.878], [8.852, 8.569, 18.412], [6.126, 8.801, 18.961], [8.208, 3.059, 17.956], [10.183, 7.046, 18.425], [0.837, 5.283, 18.945], [7.362, 6.984, 20.821], [7.385, 8.907, 16.984], [9.135, 2.422, 13.606], [0.876, 6.994, 16.79], [0.581, 3.472, 16.916], [7.982, 2.545, 15.207], [8.761, 7.996, 15.795], [7.237, 5.088, 16.682], [0.333, 9.902, 12.521], [5.919, 5.233, 12.719], [1.395, 9.584, 14.516], [2.363, 8.544, 16.33], [9.329, 5.888, 11.682], [3.509, 1.454, 18.484], [2.569, 1.469, 15.512], [8.946, 5.507, 17.911], [6.384, 7.059, 17.043]]}, "structure_after_r2SCAN": {"cell_angstrom": [10.5, 10.5, 28.0], "elements": "Si O Si Si Si O O O O Si O O Si O O O O O Si O O Si O O Si Si O Si O Si O O O O Si O O Si O Si O O O Si Si O Si Si Si O Si O O O Si O O O O O O O O Si O O O O O Si O O Hf O Hf O O O O O O Hf O O O Hf Hf O Hf O O Hf Hf Hf O O Hf O Hf O O Hf Hf Hf O Hf O O O Hf O O Hf Hf Hf O O O O O O Hf O O Hf O O O O O O O O O O Hf O O Hf Hf O O O O Lu Lu Lu O Lu O O O O O", "tags": "0000100111000100000111001101100111011011100001101100001110011011110010002212121222122121222221112111211221222211221221211221112222211111121111111111111111", "positions_angstrom": [[8.664, 9.329, 6.362], [10.185, 8.838, 6.301], [7.684, 6.596, 6.215], [7.259, 2.282, 8.641], [9.452, 7.416, 11.038], [2.057, 10.131, 6.283], [5.978, 1.662, 7.847], [3.037, 3.318, 12.765], [2.102, 4.86, 14.773], [2.82, 2.411, 9.168], [9.453, 3.037, 5.368], [3.985, 9.291, 7.758], [4.941, 5.082, 6.388], [7.544, 2.653, 12.332], [10.035, 4.465, 7.617], [1.264, 8.725, 8.347], [8.048, 9.364, 7.882], [1.68, 3.224, 8.414], [7.469, 8.053, 8.682], [2.093, 0.908, 12.883], [3.223, 7.708, 9.685], [1.676, 0.68, 14.475], [6.226, 5.941, 5.872], [8.746, 0.332, 5.752], [5.318, 4.41, 9.34], [2.74, 4.837, 13.295], [8.416, 2.32, 7.526], [7.768, 1.281, 11.488], [4.178, 3.239, 9.446], [5.539, 1.998, 6.301], [4.389, 0.881, 6.031], [1.628, 5.548, 12.294], [0.395, 7.429, 10.323], [7.792, 1.426, 9.889], [3.386, 0.126, 7.072], [10.34, 3.713, 12.576], [0.47, 4.728, 10.082], [2.026, 5.938, 6.236], [6.746, 0.089, 11.835], [5.159, 10.331, 11.635], [6.8, 3.74, 9.12], [6.88, 1.986, 5.379], [7.811, 8.13, 5.614], [4.512, 8.522, 9.06], [0.859, 4.606, 8.531], [2.189, 2.047, 10.61], [2.981, 1.926, 11.995], [1.22, 8.806, 6.725], [0.247, 4.963, 11.658], [5.457, 5.254, 10.676], [9.922, 4.499, 5.988], [8.8, 5.603, 5.593], [1.813, 5.718, 7.837], [5.887, 7.891, 8.541], [5.327, 8.426, 13.956], [9.387, 8.315, 12.432], [4.682, 9.478, 12.905], [4.932, 5.23, 7.992], [3.539, 5.602, 5.77], [1.637, 9.536, 10.896], [4.441, 1.286, 11.72], [0.9, 5.006, 5.472], [4.932, 9.594, 10.226], [1.698, 8.351, 9.835], [8.179, 7.892, 10.148], [6.184, 7.325, 13.014], [4.967, 3.49, 6.077], [1.839, 7.519, 5.983], [6.754, 8.913, 14.705], [8.409, 1.913, 5.955], [7.998, 6.759, 7.83], [3.024, 1.074, 8.316], [6.405, 5.244, 20.908], [7.517, 3.494, 20.617], [4.971, 10.438, 18.325], [10.238, 10.492, 20.42], [9.232, 0.838, 12.122], [7.848, 1.745, 22.431], [7.652, 5.598, 14.4], [5.039, 1.741, 22.383], [10.237, 3.487, 20.415], [3.741, 10.491, 22.006], [3.852, 8.882, 17.868], [2.269, 10.49, 20.614], [7.519, 10.496, 20.618], [8.092, 7.491, 13.954], [1.154, 1.741, 20.896], [5.874, 5.186, 18.693], [1.155, 8.741, 20.899], [2.597, 8.742, 22.429], [2.596, 1.744, 22.422], [8.993, 3.491, 22.004], [1.155, 5.24, 20.897], [10.058, 3.732, 18.33], [3.156, 3.726, 17.493], [4.202, 8.098, 15.018], [6.406, 8.745, 20.906], [4.18, 5.501, 13.357], [2.018, 5.207, 16.678], [0.972, 8.695, 18.832], [4.989, 10.494, 20.423], [5.051, 7.105, 18.197], [2.06, 1.925, 17.194], [8.992, 10.494, 22.006], [7.85, 5.242, 22.433], [7.343, 1.778, 16.741], [10.291, 1.742, 22.376], [5.04, 5.243, 22.382], [2.267, 6.991, 20.615], [6.403, 1.744, 20.906], [8.714, 0.277, 17.059], [5.938, 3.363, 16.598], [3.742, 6.99, 22.007], [3.739, 3.491, 22.006], [10.299, 10.292, 18.26], [10.236, 6.99, 20.416], [5.039, 8.741, 22.379], [6.205, 1.729, 18.76], [2.596, 5.241, 22.428], [1.288, 10.482, 16.963], [0.139, 1.218, 14.386], [8.995, 6.992, 22.007], [7.849, 8.748, 22.433], [0.609, 1.773, 18.748], [4.925, 3.351, 18.294], [3.558, 6.373, 17.167], [4.988, 6.992, 20.422], [10.291, 5.24, 22.372], [4.988, 3.492, 20.424], [2.268, 3.493, 20.611], [10.291, 8.737, 22.375], [6.13, 0.062, 16.687], [8.996, 8.581, 18.223], [6.287, 8.821, 18.766], [8.325, 3.068, 17.851], [10.304, 7.058, 18.235], [0.976, 5.294, 18.755], [7.517, 6.995, 20.623], [7.525, 8.925, 16.798], [9.248, 2.428, 13.544], [0.989, 6.996, 16.61], [0.709, 3.47, 16.739], [8.145, 2.642, 15.148], [8.904, 8.005, 15.616], [7.364, 5.054, 16.515], [0.4, 9.927, 12.473], [6.03, 5.206, 12.652], [1.549, 9.556, 14.42], [2.494, 8.528, 16.201], [9.374, 5.924, 11.706], [3.666, 1.47, 18.303], [2.727, 1.466, 15.377], [9.096, 5.504, 17.712], [6.54, 7.062, 16.867]]}, "run_times": ["melt and quench of 2 cells with the learned potential PET-MAD, 64 runs (154 atoms): 1,735 to 4,875 s each on 4 vCPUs (AMD EPYC, Intel Xeon).", "r²SCAN relaxation, 128 runs (154 atoms): 93 to 988 s each on 16 vCPUs (AMD EPYC, Intel Xeon).", "HSE06 single point, 4 runs (154 atoms): 385 to 633 s each on 16 vCPUs (AMD EPYC, Intel Xeon)."]}